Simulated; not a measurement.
{"formula": "La2NbO5", "space_group": "Pnma", "property": "vacancy", "of": {"defect": "Nb vacancy", "charge": 0}, "method": {"name": "r²SCAN supercell, relaxed in a fixed cell", "program": "dft", "known_error": "In 25 pure metals the vacancy's energy was 0.3 eV from the measured one on average and up to 1.1 eV off; no alloy or metallic compound was checked, and of magnetic compounds only two oxides, whose O vacancies were 0.3 and 0.9 eV too high."}, "notes": ["The remaining notes are on the crystal's structure and ground state.", "Without a U, r²SCAN can turn an insulating oxide or halide with moments into a metal.", "r²SCAN can give a metal moments that are too large, or that the real one lacks, and can choose the wrong order."], "caution": "The crystal's structure or ground state is in some doubt; see the notes after the results.", "structure": {"cell": {"a": 11.217, "b": 3.98, "c": 11.443}, "sites": [["La", "4c", 0.0984, 0.25, 0.2218], ["La", "4c", 0.1278, 0.25, 0.5717], ["Nb", "4c", 0.1832, 0.25, 0.881], ["O", "4c", 0.0397, 0.25, 0.7915], ["O", "4c", 0.2333, 0.25, 0.0442], ["O", "4c", 0.2633, 0.25, 0.3826], ["O", "4c", 0.2818, 0.25, 0.7382], ["O", "4c", 0.4969, 0.25, 0.0964]], "relaxed_in": "r²SCAN", "starting_structure": "a calculated one from the Alexandria database"}, "values": {"formation_energy_with_its_atom_put_in_its_element_eV": null, "element_as": null, "change_of_net_moment_muB": null}, "ground_state": {"method": "r²SCAN", "program": "dft", "energy_above_hull_meV_per_atom": 91, "magnetic_order": "ferromagnetic", "kind_of_order_is_decided_in_this_method": false}, "notes_on_the_results": {"notes": ["Its energy isn't settled. Of the 61 atoms over 5.0 Å away, it moves 5 by more than the 0.5 Å that is allowed. The largest such move is O's 0.95 Å, so the supercell may be too small for it, or the crystal unstable. The crystal itself has a lower form, into which the defect lets it relax. With the atom put back, the supercell of 96 atoms relaxes to 16 meV per atom under the crystal, or 1.55 eV in all. There O has moved furthest, by 1.34 Å, and to within 0.1 Å the space group is P1. In a supercell of 96 atoms that repeats every 11.2 Å, the calculation gave 0.28 eV for the vacancy, against bcc Nb (space group Im-3m). The vacancy is set against the supercell relaxed without it, which lies 1.55 eV under the undistorted crystal. The cell's net moment changed by −6.99 μB. A lone vacancy's energy in this crystal may be very different, so nothing here counts as a value. A learned potential (PET-OMat) gave DFT its first guess.", "The remaining notes are on the crystal's structure and ground state.", "The magnetic order is undecided, since the lowest states are too close to rank with confidence."]}, "run_times": {"this_property": ["The learned potential PET-OMat, relaxations of a supercell with a vacancy (95 atoms, 1 defect position): 3.9 min on 16 vCPUs (AMD EPYC).", "r²SCAN relaxation in a fixed cell, 4 runs (3×3×3 k-mesh, spin-polarised): from 15 min (95 atoms, 14 steps) to 26 min (96 atoms, 43 steps) on 16 vCPUs (AMD EPYC), summing to 87 min.", "r²SCAN single point, 4 runs (spin-polarised): from 26 s (32 atoms, 81 k-points) to 6.5 min (95 atoms, 3×3×3 k-mesh) on 16 vCPUs (AMD EPYC), summing to 13 min.", "r²SCAN single point, 2 runs (96 k-points, spin-polarised): 8.5 min (95 atoms) and 12 min (96 atoms) on 32 vCPUs (AMD EPYC).", "Together these used 38 vCPU-hours.", "Its runs, timed or not, include those on the perfect crystal, but not any shared ones behind its element's energy."]}}